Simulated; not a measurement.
{"formula": "Cd2OSe", "space_group": "I-42d", "property": "electronic permittivity and Born charges", "method": {"name": "HSE06 perturbation theory, with the ions held, on the structure from r²SCAN", "program": "dft", "known_error": "In our tests of HSE06 on 19 crystals without moments, the electronic permittivity was typically 2% from the measured one, and at worst 35% too low."}, "notes": ["The structure's stability wasn't tested in HSE06.", "The remaining notes are on the crystal's structure and ground state.", "The gap of an oxide of Zn, Cd, In or tetravalent Sn in r²SCAN is often half the real one."], "caution": "Some of these results are doubtful; see the notes after them.", "structure": {"cell": {"a": 5.609, "c": 10.962}, "sites": [["Cd", "8d", 0.1815, 0.25, 0.125], ["O", "4a", 0, 0, 0], ["Se", "4b", 0, 0, 0.5]], "relaxed_in": "r²SCAN", "starting_structure": "a calculated one from the Alexandria database"}, "values": {"electronic_permittivity": null, "refractive_index": null, "principal_refractive_indices": null, "birefringence": null, "reflectance_below_the_gap": null, "electronic_polarisability_Å3_per_formula_unit": null, "electronic_permittivity_tensor": null, "born_charges_e": null}, "ground_state": {"method": "r²SCAN", "program": "dft", "energy_above_hull_meV_per_atom": 84, "magnetic_order": "none"}, "notes_on_the_results": {"notes": ["The numbers that follow are only as calculated, and are too unsure to count as results. The response to a field didn't converge with the k-points of our usual mesh, and no finer one was run.", "Electronic permittivity ε∞, with the ions held: 5.78 in the plane of a and b and 6.08 along c, with a mean of 5.88. Well below the gap and above the vibrations, the mean gives a refractive index of 2.426, and the birefringence is 0.062, with the higher index for a field along c.", "Born charges in e, as means over directions: Cd +2.40, O −2.80, Se −2.01.", "Where the gap without exact exchange is narrow or closed, as it is here, HSE06's electronic permittivity can be far off."]}, "run_times": {"this_property": ["HSE06 single point (8 atoms, 75 k-points): 23 s on 16 vCPUs (AMD EPYC).", "HSE06 DFPT permittivity and Born charges with their ground state (8 atoms, 75 k-points): 9.4 min on 32 vCPUs (AMD EPYC).", "Together these used 5.1 vCPU-hours."]}}